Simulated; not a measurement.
{"formula": "MgMnCl6", "space_group": "C2", "property": "refractive index and optical absorption", "method": {"name": "r²SCAN+U+rVV10 by independent particles, moved to HSE06's gap, without excitons, local fields, phonons or spin–orbit coupling", "program": "dft", "known_error": "We have no test on magnets, and in our tests on 54 other crystals with direct gaps over 1.2 eV, it missed the refractive index measured below the gap by 3% on average."}, "notes": ["In a magnet one shift for all transitions is crude, and those within an ion's own shell, which colour many such crystals, are missing. Local fields would lower the index and the absorption most for light polarised perpendicular to its layers. In our tests on four layered semiconductors, that index less the one within the layers was 0.2 to 0.6 too high, so a large birefringence may be half the real one, and a small one many times too small or of the wrong sign.", "The onsets share the error of HSE06's gap. In our tests on 44 magnetic insulators of 3d metals, HSE06 missed the measured gap, mostly an edge of absorption, by 0.7 eV on average, and was usually too wide.", "Coordinates of k are in the reciprocal axes of the conventional cell.", "The remaining notes are on the crystal's structure and ground state.", "In our tests on five chlorides and bromides, the gap in r²SCAN with a U was up to 1.5 eV too narrow.", "r²SCAN+U+rVV10 can choose the wrong magnetic order, or give one to a crystal that really has none."], "structure": {"cell": {"a": 6.095, "b": 10.524, "c": 6.076, "beta": 109.06}, "sites": [["Mg", "2a", 0, 0, 0], ["Mn", "2a", 0, 0.3331, 0], ["Cl", "4c", 0.2207, 0.1777, 0.236], ["Cl", "4c", 0.2348, 0.4844, 0.234], ["Cl", "4c", 0.2319, 0.337, 0.7702]], "relaxed_in": "r²SCAN+U+rVV10 (U = 1.7 eV on Mn)", "starting_structure": "a guess, made by putting other elements into another crystal's structure, and relaxing or resizing it with learned potentials"}, "values": {"refractive_index_at_long_wavelengths": 2.11, "electronic_permittivity": 4.44, "refractive_index_at_589_nm": 2.44, "refractive_index_at_589_nm_by_polarisation": {"nearly perpendicular to the ab plane": 2.37, "at 4° from a": 2.46, "along b": 2.49}, "birefringence_at_long_wavelengths": 0.054, "birefringence_at_589_nm": 0.121, "abbe_number": null, "onset_of_direct_absorption_at_1_per_μm_eV": 2.32, "onset_above_band_gap_eV": 0.27, "onset_of_direct_absorption_at_10_per_μm_eV": 2.46, "direct_absorption_at_589_nm_per_μm": 0, "efficiency_of_an_ideal_solar_cell_0.5_μm_thick_by_direct_absorption_percent": 13.9}, "ground_state": {"method": "r²SCAN+U+rVV10", "program": "dft", "energy_above_hull_meV_per_atom": 13, "magnetic_order": "ferromagnetic"}, "notes_on_the_results": {"notes": ["Every transition is moved up by 0.90 eV, which makes the least direct gap 2.30 eV, as in HSE06. The band gap in HSE06 is 2.05 eV, and without phonons nothing is absorbed between the two.", "The transition across r²SCAN+U+rVV10's least direct gap, at the zone-boundary point k = (0.5, 0.5, 0), is weak: its Kane energy 2|p|²/m is 0.03 eV, as a mean over polarisations. The first transition at that point whose mean Kane energy is 1 eV or more lies 2.45 eV higher.", "The polarisations' onsets lie close together: their spread, from where one reaches 1 per μm to where all do, is 0.03 eV.", "Up to 9 eV, the mean ε₂, smoothed by 0.1 eV, has peaks of 4.1 at 2.6 eV, 5.5 at 5.1 eV and 1.4 at 6.8 eV.", "The mean index rises by 0.3207 from 656 to 486 nm, for an Abbe number of 4.5, which doesn't count, since the crystal absorbs at or near those wavelengths.", "Sunlight (AM1.5G) offers 13.4 mA/cm² above the band gap of 2.05 eV, of which a film 500 nm thick on a mirror, with no reflection at its front, absorbs 8.7 by direct transitions. With only the radiative loss of a perfect absorber with that gap, a film's efficiency would be 13.9%."]}, "run_times": {"this_property": ["HSE06 single point with band energies (8 atoms, 36 k-points, bands at 5 k-points, spin-polarised): 23 s on 16 vCPUs (AMD EPYC).", "r²SCAN+U+rVV10 single point with independent-particle optics (8 atoms, 288 k-points, 75 bands, k·p interpolation between the k-points, spin-polarised): 48 s on 16 vCPUs (AMD EPYC).", "r²SCAN+U+rVV10 single point with independent-particle optics (8 atoms, 288 k-points, 1 k-point for the optics, 18 empty bands, spin-polarised): 44 s on 16 vCPUs (AMD EPYC).", "Together these used 31 vCPU-minutes."]}}